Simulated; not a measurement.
{"formula": "C5H9LuN2O8", "space_group": "C222_1", "property": "band gap under pressure", "method": {"name": "r²SCAN+rVV10, from cells of slightly less and more volume with the shape and atoms relaxed, at 0 K", "program": "dft", "known_error": "In our tests of r²SCAN on nine mostly stiff crystals without moments, the gap's dE/d ln V was on average 1.0 eV from the measured one and its dE/dP 7 meV per GPa, though a soft crystal's error per GPa can be many times that."}, "notes": ["The remaining notes are on the crystal's structure and ground state.", "The gap in r²SCAN+rVV10 is typically 20 to 30% too narrow, by our tests."], "structure": {"cell": {"a": 6.561, "b": 18.155, "c": 8.287}, "sites": [["N", "8c", 0.1417, 0.0603, 0.1662], ["H", "4a", 0.747, 0, 0], ["H", "4b", 0, 0.1537, 0.25], ["H", "4b", 0, 0.8111, 0.25], ["H", "8c", 0.1605, 0.0046, 0.1724], ["H", "8c", 0.2093, 0.2088, 0.4417], ["H", "8c", 0.2396, 0.0915, 0.0994], ["Lu", "4b", 0, 0.3567, 0.25], ["C", "4a", 0.5788, 0, 0], ["C", "4b", 0, 0.0937, 0.25], ["C", "4b", 0, 0.8717, 0.25], ["C", "8c", 0.2343, 0.2554, 0.5251], ["O", "8c", 0.013, 0.4491, 0.4284], ["O", "8c", 0.1669, 0.096, 0.7275], ["O", "8c", 0.173, 0.3178, 0.4816], ["O", "8c", 0.177, 0.257, 0.1565]], "relaxed_in": "r²SCAN+rVV10", "starting_structure": "a measured one from the Crystallography Open Database"}, "values": {"gap_slope_with_pressure_meV_per_GPa": -27.1, "gap_slope_with_log_volume_eV": 1.26, "least_direct_gap_slope_with_log_volume_eV": 1.06, "hydrostatic_bulk_modulus_GPa": 46.5}, "ground_state": {"method": "r²SCAN+rVV10", "program": "dft", "energy_above_hull_meV_per_atom": 121, "band_gap_eV": 5.01, "magnetic_order": "none"}, "notes_on_the_results": {"notes": ["With 2% less and more volume (steps of 0.02 in ln V), and the shape and atoms relaxed, the pressure changes by +0.96 and −0.90 GPa, which is a bulk modulus of 46.5 GPa. Each 1% of volume changes a by 0.30%, b by −0.02% and c by 0.72%.", "The r²SCAN+rVV10 gap changes by −27 meV when squeezed and by +23 meV when stretched, so dE/d ln V is 1.26 eV and dE/dP is −27.1 meV per GPa.", "The least direct gap changes by −23 meV when squeezed and by +20 meV when stretched, so its dE/d ln V is 1.06 eV and its dE/dP is −22.8 meV per GPa."]}, "run_times": {"this_property": ["r²SCAN+rVV10 relaxation in a fixed cell, 6 runs (50 atoms, 72 k-points): from 23 s (1 step) to 91 s (6 steps) on 16 vCPUs (AMD EPYC), summing to 5.8 min.", "r²SCAN+rVV10 single point with band energies, 3 runs (50 atoms, 24 k-points): from 15 s (bands at 18 k-points) to 17 s (bands at 19 k-points) on 16 vCPUs (AMD EPYC), summing to 48 s.", "Together these used 1.8 vCPU-hours."]}}